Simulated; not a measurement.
{"formula": "PbCdI4", "space_group": "C2/m", "property": "refractive index and optical absorption", "method": {"name": "r²SCAN+rVV10 by independent particles, moved to HSE06's gap, without excitons, local fields, phonons or spin–orbit coupling", "program": "dft", "known_error": "In our tests on 54 crystals with direct gaps over 1.2 eV, it missed the refractive index measured below the gap by 3% on average, while Abbe numbers were about a quarter too high, and absorption near the edge was often only half the measured."}, "notes": ["Local fields would lower the index and the absorption most for light polarised perpendicular to its layers. In our tests on four layered semiconductors, that index less the one within the layers was 0.2 to 0.6 too high, so a large birefringence may be half the real one, and a small one many times too small or of the wrong sign. If p, d or f levels of Pb and I form a band edge, spin–orbit coupling mixes them, which can shrink the spread between polarisations.", "The onsets share the error of HSE06's gap. In our tests on ten halides of Tl or Pb, HSE06 without spin–orbit coupling missed the measured gap by 0.3 eV on average, either way.", "In our tests on five halides of Tl or Pb, HSE06's gap with the coupling was 0.4 to 1.0 eV narrower than the measured one.", "Coordinates of k are in the reciprocal axes of the conventional cell.", "The remaining notes are on the crystal's structure and ground state.", "Without spin–orbit coupling, the gap in r²SCAN+rVV10 of a halide of Tl or Pb is typically about 10% too narrow.", "With spin–orbit coupling a gap in r²SCAN+rVV10 is usually too narrow, so it needn't be nearer the real one than the gap without."], "caution": "Some of these results are doubtful; see the notes after them.", "structure": {"cell": {"a": 15.826, "b": 4.379, "c": 7.738, "beta": 118.32}, "sites": [["Pb", "2a", 0, 0, 0], ["Cd", "2d", 0, 0.5, 0.5], ["I", "4i", 0.1258, 0, 0.7733], ["I", "4i", 0.3697, 0, 0.6823]], "relaxed_in": "r²SCAN+rVV10", "starting_structure": "a calculated one, made by putting other elements into a structure from the Materials Project or the Crystallography Open Database and relaxing it with the learned potential PET-OMat"}, "values": {"refractive_index_at_long_wavelengths": 2.36, "electronic_permittivity": 5.58, "refractive_index_at_589_nm": 2.52, "refractive_index_at_589_nm_by_polarisation": {"nearly perpendicular to the bc plane": 2.46, "along b": 2.52, "at 7° from c": 2.57}, "birefringence_at_long_wavelengths": 0.087, "birefringence_at_589_nm": 0.111, "abbe_number": 11, "onset_of_direct_absorption_at_1_per_μm_eV": 3.3, "onset_above_band_gap_eV": 0.51, "onset_of_direct_absorption_at_10_per_μm_eV": 3.6, "direct_absorption_at_589_nm_per_μm": 0, "efficiency_of_an_ideal_solar_cell_0.5_μm_thick_by_direct_absorption_percent": 1.8}, "ground_state": {"method": "r²SCAN+rVV10", "program": "dft", "energy_above_hull_meV_per_atom": 16, "magnetic_order": "none"}, "notes_on_the_results": {"notes": ["Every transition is moved up by 0.42 eV, which makes the least direct gap 3.29 eV, as in HSE06. The band gap in HSE06 is 2.79 eV, and without phonons nothing is absorbed between the two.", "The transition across r²SCAN+rVV10's least direct gap, at the zone-boundary point k = (0, 0, 0.5), is allowed: its Kane energy 2|p|²/m is 1.16 eV, as a mean over polarisations.", "Some polarisation reaches 1 per μm at 3.29 eV, and at 3.43 eV all of them do, a spread of 0.15 eV. The first polarisation lies nearly perpendicular to the ab plane and the last along b, 90° apart.", "Up to 10 eV, the mean ε₂, smoothed by 0.1 eV, has peaks of 14 at 4.8 eV and 4.9 at 7.1 eV.", "Sunlight (AM1.5G) offers 3.2 mA/cm² above the band gap of 2.79 eV, of which a film 500 nm thick on a mirror, with no reflection at its front, absorbs 0.8 by direct transitions. With only the radiative loss of a perfect absorber with that gap, a film's efficiency would be 1.8%. With so indirect a gap a real film also absorbs with a phonon's help, as silicon does, and could be far more efficient.", "Spin–orbit coupling, which is left out, narrows the least direct gap by 0.63 eV, and may move the onsets by as much. The Abbe number would be lower, with the edge so near to blue light. A solar cell's efficiency could be far from this one."]}, "run_times": {"this_property": ["HSE06 single point with band energies (6 atoms, 48 k-points, bands at 4 k-points): 14 s on 16 vCPUs (Intel Xeon Platinum 8488C).", "r²SCAN+rVV10 single point with independent-particle optics (6 atoms, 64 k-points, 32-point k-mesh for the optics, 91 bands, k·p interpolation between the k-points): 78 s on 4 vCPUs (Intel Xeon).", "r²SCAN+rVV10 single point with independent-particle optics (6 atoms, 64 k-points, 1 k-point for the optics, 16 empty bands): 46 s on 4 vCPUs (Intel Xeon).", "Together these used 12 vCPU-minutes."]}}